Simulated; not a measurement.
{"formula": "As2Te3", "space_group": "C2/m", "property": "surface energy and band edges", "of": {"face": "(2 0 1)", "termination": "Te, with Te at 0.67 Å and As at 1.24 Å beneath it as cut"}, "method": {"name": "r²SCAN+rVV10 on a slab, with HSE06 for the band edges that are marked so", "program": "dft", "known_error": "In our tests on ten faces, ionisation energies were on average 0.4 eV off in HSE06 and 0.8 in r²SCAN, and up to 1.1 and 1.7 too low (MgO), and seven faces' affinities 0.3 and 0.4 eV off on average, and up to 0.9 and 1.2; the surface energy is untested."}, "notes": ["Layers, chains or molecules can stay where the learned potential left them, with forces under the limit, so the outer atoms' moves are unsure.", "The cut breaks no bond between nearest neighbours.", "The slab is bare and stoichiometric. A learned potential (PET-OMat) chose its cut and starting positions, from which r²SCAN+rVV10 relaxed it, with its middle held. A reconstruction may have been missed.", "The remaining notes are on the crystal's structure and ground state.", "Without spin–orbit coupling, a narrow gap in r²SCAN+rVV10 of a compound of Sb, Te, Hg or Tl can be too wide as well as too narrow.", "With spin–orbit coupling a gap in r²SCAN+rVV10 is usually too narrow, so it needn't be nearer the real one than the gap without."], "values": {"surface_energy_J_per_m2": 0.22, "ionisation_energy_eV": 4.92, "electron_affinity_eV": 4.39, "ionisation_energy_hse06_eV": 5.03, "electron_affinity_hse06_eV": 4.27, "gap_at_face_eV": 0.53, "tensile_surface_stress_averaged_over_directions_N_per_m": 0.4, "outer_atoms_move_out_from_slab_middle_A": {"Te": -0.02}}, "structure": {"cell": {"a": 14.626, "b": 4.022, "c": 9.992, "beta": 94.76}, "sites": [["As", "4i", 0.1181, 0, 0.4388], ["As", "4i", 0.2951, 0, 0.8587], ["Te", "4i", 0.1284, 0, 0.9681], ["Te", "4i", 0.2787, 0, 0.336], ["Te", "4i", 0.4649, 0, 0.7119]], "relaxed_in": "r²SCAN+rVV10", "starting_structure": "a measured one from the Crystallography Open Database", "slab": {"atoms": 40, "thickness_A": 22.6, "surface_cell": {"a": 4.02, "b": 13.02, "gamma": 98.9}}}, "ground_state": {"method": "r²SCAN+rVV10", "program": "dft", "energy_above_hull_meV_per_atom": 0, "magnetic_order": "none"}, "notes_on_the_results": {"notes": ["The values leave out spin–orbit coupling, which takes the crystal's gap from 0.53 to 0.39 eV, and can move both band edges."]}, "run_times": {"this_property": ["The learned potential PET-OMat, first guess at the structure, which DFT may not use (10 atoms): 13 s on 4 vCPUs (Intel Xeon).", "The learned potential PET-OMat, screening and relaxations of candidate slabs, 3 runs (at most 128 atoms): from 23 s (1 face) to 4.3 min (16 faces) on 16 vCPUs, summing to 5.7 min.", "r²SCAN+rVV10 relaxation in a fixed cell, 6 runs (cell with vacuum): from 70 s (20 atoms, 18 k-points, 5 steps) to 8.8 min (30 atoms, 12 k-points, 6 steps) on 16 vCPUs, summing to 20 min.", "r²SCAN+rVV10 single point, 8 runs (cell with vacuum): from 16 s (20 atoms, 21 k-points) to 1.7 min (40 atoms, 21 k-points) on 16 vCPUs, summing to 6.5 min.", "r²SCAN+rVV10 single point, 4 runs: from 19 s (10 atoms, 112 k-points) to 33 s (20 atoms, 8 k-points, cell with vacuum) on 4 vCPUs (AMD EPYC), summing to 97 s.", "r²SCAN+rVV10 single point with band energies, 3 runs (cell with vacuum): from 58 s (30 atoms, 21 k-points, bands at 21 k-points) to 2.8 min (30 atoms, 28 k-points, bands at 35 k-points) on 16 vCPUs (AMD EPYC), summing to 6.0 min.", "r²SCAN+rVV10 single point with band energies, 2 runs (10 atoms, bands at 1 k-point): 16 s (60 k-points) and 17 s (81 k-points) on 4 vCPUs (AMD EPYC).", "HSE06 single point with band energies (10 atoms, 60 k-points, bands at 10 k-points): 2.9 min on 16 vCPUs (AMD EPYC).", "HSE06 single point, 3 runs (cell with vacuum): from 4.8 min (20 atoms, 8 k-points) to 23 min (30 atoms, 8 k-points) on 16 vCPUs, summing to 34 min.", "Together these used 20 vCPU-hours.", "These runs were for 3 cuts of its faces together."]}}